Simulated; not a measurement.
{"formula": "Na2CdPuS4", "space_group": "P2/m", "property": "effective masses", "method": {"name": "r²SCAN without spin–orbit coupling or phonons, as the bare bands' conductivity masses, averaged over each edge's carriers at 300 K", "program": "The DFT code and BoltzTraP2 26.3.1", "known_error": "We have no test on magnets or on bands as narrow as its electrons', whose masses depend strongly on the functional, and whose real carriers often hop as small polarons."}, "notes": ["A carrier's mass is the harmonic mean over directions.", "The distance to the next band is the least at one k-point, among the states within 0.1 eV of the edge.", "The moments are held in their order, which a real crystal may have lost at 300 K. Another order, even of nearly the same energy, can halve or double a heavy mass.", "Values are capped at 50 mₑ. A heavier mass is only rough, and the interpolation's noise can make it far too light.", "In reality an actinide's 5f bands are much changed by spin–orbit coupling and by correlation, which are left out, so the figures for any edge that is made of them are only a rough guide.", "The remaining notes are on the crystal's structure and ground state.", "A partly filled 5f shell has several states in r²SCAN, and a calculation can end in one that is up to 0.1 eV per atom above the lowest, with another gap and another ranking of the magnetic orders.", "r²SCAN puts the filled 5f levels of plutonium too high and the empty ones too low, so the real gap may be much wider than r²SCAN's.", "With spin–orbit coupling a gap in r²SCAN is usually too narrow, so it needn't be nearer the real one than the gap without.", "r²SCAN can choose the wrong magnetic order, or give one to a crystal that really has none."], "caution": "Some of these results are doubtful; see the notes after them.", "values": {"electron_mass_mₑ": 9.4, "electron_masses_by_direction_mₑ": {"along a": 4.7, "along b": 10, "normal to the ab plane": "over 50"}, "electron_density_of_states_mass_mₑ": 10, "effective_density_of_conduction_states_at_300_K_per_cm3": 8.4e+20, "distance_to_the_next_conduction_band_of_its_spin_eV": 0.0, "hole_mass_mₑ": 1.8, "hole_masses_by_direction_mₑ": {"at 12° from [101]": 1.1, "at 9° from [10−1]": 2.6, "along b": 3.4}, "hole_density_of_states_mass_mₑ": 2.1, "effective_density_of_valence_states_at_300_K_per_cm3": 7.4e+19, "distance_to_the_next_valence_band_of_its_spin_eV": 0.06}, "structure": {"cell": {"a": 6.711, "b": 3.986, "c": 7.032, "beta": 109.23}, "sites": [["Na", "1a", 0, 0, 0], ["Na", "1e", 0.5, 0.5, 0], ["Cd", "1f", 0, 0.5, 0.5], ["Pu", "1g", 0.5, 0, 0.5], ["S", "2m", 0.246, 0, 0.7244], ["S", "2n", 0.2652, 0.5, 0.2685]], "relaxed_in": "r²SCAN", "starting_structure": "a calculated one from the Alexandria database"}, "ground_state": {"method": "r²SCAN", "program": "dft", "energy_above_hull_meV_per_atom": 34, "magnetic_order": "antiferromagnetic"}, "notes_on_the_results": {"notes": ["Electrons: 4.66 mₑ along a, 10.3 along b and 120 normal to the ab plane, with a harmonic mean of 9.39. Their density-of-states mass, with all bands and valleys, is 10.4 mₑ. At the edge's own wavevector, the next band of its spin lies 0.21 eV higher. Among the states within 0.1 eV of the edge, that vertical distance falls to zero.", "The gap of these bands, 0.86 eV, is well under HSE06's, 1.58, so their edges may be other states than the real ones, or have other shapes.", "The magnetic cell is twice as large as the crystal's primitive cell. That folds the bands, so the next band can be the same one, brought from another wavevector.", "The remaining notes are on the crystal's structure and ground state.", "The ground state's moments on plutonium are the spins alone, without the orbital moments that spin–orbit coupling brings. The real moments on plutonium, and their order, may be quite different, or they may vanish."]}, "run_times": {"this_property": ["r²SCAN single point with band energies, 6 runs (16 atoms, 135 k-points, spin-polarised): from 50 s (bands at 50 k-points) to 2.2 min (bands at 280 k-points) on 16 vCPUs (Intel Xeon), summing to 10 min.", "BoltzTraP2, band interpolation and Boltzmann transport (16 atoms, 18 bands, 559 irreducible k-points): 12 s on 4 vCPUs (AMD EPYC).", "Together these used 2.7 vCPU-hours."]}}